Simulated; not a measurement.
{"formula": "C6H3KN2O4", "space_group": "Cc", "property": "Seebeck coefficient against doping and temperature", "of": {"carriers": "holes"}, "method": {"name": "Boltzmann equation at a constant relaxation time, on r²SCAN's bands with spin–orbit coupling and without rVV10", "program": "The DFT code and BoltzTraP2 26.3.1", "known_error": "In our only tests with gaps over 1 eV in r²SCAN, on three oxides and TiCoSb, whose gaps reach 2.2 eV, it fell short of all 14 measured coefficients, typically by a third. Our checks add no k-points between the lines that a note describes, so a value can occasionally be off by several times what they show, above all where many bands cross near an edge, as in a supercell."}, "notes": ["Each mass is that of one parabolic band with as many holes and the same conductivity or Seebeck coefficient.", "The values without an axis are for grains of all orientations side by side. In so low a symmetry the axes are the conductivity's principal ones, which are found anew at each doping and temperature.", "While one sign of carrier conducts, the coefficient depends on how the relaxation time changes with energy, and not on its length. The second set of values has scattering in proportion to the density of states, which in doped crystals missed measurements by more, nearly always falling short, and sometimes had the wrong sign.", "The highest power factor is sought among the dopings of 10¹⁷ to 10²¹ per cm³ that give the coefficient the carriers' own sign, and leave the Fermi level within 0.5 eV of the gap.", "Doping only moves the Fermi level in the static crystal's bands, which is crude at 10²¹ per cm³. Phonon drag and polarons are left out, and whether the crystal can be so doped or so heated isn't calculated.", "The remaining notes are on the crystal's structure and ground state.", "The gap in r²SCAN+rVV10 is typically 20 to 30% too narrow, by our tests."], "caution": "Some of these results are doubtful; see the notes after them.", "values": {"net_doping_per_cm3": [1e+18, 1e+19, 1e+20, 1e+21], "seebeck_coefficient_microvolt_per_K": {"300 K": [756, 557, 359, 159], "600 K": [793, 595, 396, 194], "900 K": [809, 611, 412, 210]}, "seebeck_coefficient_with_scattering_by_density_of_states_microvolt_per_K": {"300 K": [718, 520, 323, 136], "600 K": [788, 590, 392, 194], "900 K": [812, 614, 415, 215]}, "seebeck_coefficient_by_axis_microvolt_per_K": {"best conducting": {"300 K": [null, null, null, null], "600 K": [null, null, null, null], "900 K": [null, null, null, null]}, "second": {"300 K": [738, 539, 341, 141], "600 K": [776, 578, 379, 176], "900 K": [790, 591, 392, 188]}, "third": {"300 K": [null, null, null, null], "600 K": [null, null, null, null], "900 K": [null, null, null, null]}}, "conductivity_over_relaxation_time_1e18_per_ohm_m_s": {"300 K": [0.0029, 0.029, null, null], "600 K": [null, null, null, null], "900 K": [null, null, null, null]}, "conductivity_over_relaxation_time_by_axis_1e18_per_ohm_m_s": {"best conducting": {"300 K": [null, null, null, null], "600 K": [null, null, null, null], "900 K": [null, null, null, null]}, "second": {"300 K": [0.0015, 0.015, 0.15, 1.2], "600 K": [0.00072, 0.0072, 0.071, 0.62], "900 K": [0.00047, 0.0047, 0.046, 0.41]}, "third": {"300 K": [null, null, null, null], "600 K": [null, null, null, null], "900 K": [null, null, null, null]}}, "fermi_level_below_the_valence_band_top_eV": {"300 K": [-0.18, -0.12, -0.06, 0.01], "600 K": [-0.41, -0.29, -0.17, -0.05], "900 K": [-0.65, -0.47, -0.29, -0.1]}, "conductivity_mass_in_electron_masses": {"300 K": [9.9, 9.9, null, null], "600 K": [null, null, null, null], "900 K": [null, null, null, null]}, "seebeck_mass_in_electron_masses": {"300 K": [7.6, 7.6, 7.5, 6.7], "600 K": [5.1, 5.1, 5.0, 4.6], "900 K": [3.8, 3.8, 3.8, 3.5]}, "highest_power_factor_over_relaxation_time_1e10_W_per_m_K2_s": {"300 K": null, "600 K": null, "900 K": null}, "doping_at_that_power_factor_per_cm3": {"300 K": null, "600 K": null, "900 K": null}, "seebeck_coefficient_at_that_power_factor_microvolt_per_K": {"300 K": null, "600 K": null, "900 K": null}, "gap_of_these_bands_eV": 2.66}, "structure": {"cell": {"a": 4.207, "b": 12.348, "c": 13.736, "beta": 91.99}, "sites": [["K", "4a", 0, -0.0004, 0], ["C", "4a", -0.0008, 0.4406, 0.7489], ["C", "4a", 0.0984, 0.2716, 0.1069], ["C", "4a", 0.1803, 0.2838, 0.8161], ["C", "4a", 0.3156, 0.216, 0.1814], ["C", "4a", 0.3964, 0.2276, 0.8904], ["C", "4a", 0.4977, 0.2753, 0.2488], ["O", "4a", 0.0656, 0.2064, 0.4429], ["O", "4a", 0.0902, 0.3714, 0.1021], ["O", "4a", 0.4045, 0.128, 0.8956], ["O", "4a", 0.4308, 0.2942, 0.5544], ["N", "4a", 0.1784, 0.3919, 0.8177], ["N", "4a", 0.3193, 0.1078, 0.1801], ["H", "4a", -0.0001, 0.4718, 0.2488], ["H", "4a", 0.244, 0.2497, 0.4975], ["H", "4a", 0.4973, 0.363, 0.2487]], "relaxed_in": "r²SCAN+rVV10", "starting_structure": "a measured one from the Crystallography Open Database"}, "ground_state": {"method": "r²SCAN+rVV10", "program": "dft", "energy_above_hull_meV_per_atom": 185, "magnetic_order": "none"}, "notes_on_the_results": {"notes": ["The holes are so heavy that they may hop rather than move in bands, which the calculation assumes.", "The bands have a gap of 2.66 eV, against a gap of 2.66 eV without spin–orbit coupling.", "The sums count the calculated bands' states within 1.2 eV of the band edges, with BoltzTraP2's limit on the Fermi function's argument (fd._FD_XMAX) set to 60. For the second set, our script finds the mean squared velocity at each energy in bins of 0.005 meV, on up to eight randomly shifted k-meshes.", "BoltzTraP2 interpolated the bands from 682 k-points that symmetry leaves distinct, and misses further points near the edges by about 1 meV. The crystal's lattice planes lie up to 13.7 Å apart, so each k-point near a band edge was put on a line of 16 across the zone, at right angles to those planes. As a check, the sums were repeated with lines of half as many, and with a Fourier series that is smoother from one line to the next, each time with other random shifts. That changes the given tables of Seebeck coefficients and conductivities by 5% or less, with a coefficient's size taken as at least 86 μV/K and at most 500. Any that it changes by over 5%, or doesn't give, is null, as is an axis's coefficient wherever its conductivity is. So is any mass or power factor that rests on one, or itself changes by over 10%, or whose best doping isn't settled."]}, "run_times": {"this_property": ["r²SCAN single point (32 atoms, 24 k-points): 18 s on 4 vCPUs (AMD EPYC).", "r²SCAN single point (32 atoms, 108 k-points): 16 s on 16 vCPUs (AMD EPYC).", "r²SCAN single point with band energies, 2 runs (32 atoms, 24 k-points): 13 s (bands at 30 k-points) and 18 s (bands at 64 k-points) on 16 vCPUs (AMD EPYC).", "r²SCAN+SOC single point with band energies, 3 runs (32 atoms, 24 k-points): from 28 s (bands at 12 k-points) to 87 s (bands at 107 k-points) on 16 vCPUs (AMD EPYC), summing to 2.5 min.", "r²SCAN+SOC single point with band energies, 3 runs (32 atoms, 24 k-points): from 4.6 min (bands at 187 k-points) to 6.9 min (bands at 188 k-points) on 16 vCPUs (Intel Xeon), summing to 18 min.", "BoltzTraP2, band interpolation and Boltzmann transport, 3 runs (32 atoms, 30 bands): from 35 s (343 irreducible k-points) to 59 s (682 irreducible k-points) on 4 vCPUs (AMD EPYC), summing to 2.5 min.", "Together these used 5.9 vCPU-hours."]}}